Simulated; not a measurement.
{"formula": "LaPdAl4", "space_group": "Pmma", "property": "Bader charges", "method": {"name": "r²SCAN, with Bader's analysis of the density", "program": "our DFT code", "known_error": "In our tests on over 100 crystals, our DFT code's and VASP's mean charges of an element differed by 0.01 e in the median, and by about 0.3 e at most, in perchlorates, where our DFT code's match a calculation with all the electrons."}, "notes": ["Sites are numbered by element in the order of the structure's list, and are given only where an element's atoms differ by 0.05 e or more.", "A Bader charge is not an oxidation state: in a salt it's usually smaller, and in an alloy it also counts how the atoms share the space.", "Our own script averages the atoms' charges, and gives any maximum of the density on a bond between two like atoms of a non-metal or metalloid to those atoms.", "Electrons between the atoms, as in an electride, count as an atom's unless the density has a maximum there."], "caution": "The crystal's structure or ground state is in some doubt; see the notes after the results.", "values": {"mean_charges_e": {"La": 1.16, "Pd": -3.63, "Al": 0.62}, "charges_of_unlike_sites_e": {"Al1": 1.08, "Al2": 0.46, "Al3": 0.46}, "mean_basin_volumes_Å3": {"La": 23.4, "Pd": 32.4, "Al": 15.2}}, "structure": {"cell": {"a": 7.863, "b": 4.173, "c": 7.107}, "sites": [["La", "2e", 0.25, 0, 0.3634], ["Pd", "2e", 0.25, 0, 0.8069], ["Al", "2a", 0, 0, 0], ["Al", "2f", 0.25, 0.5, 0.0406], ["Al", "4j", 0.0699, 0.5, 0.6872]], "relaxed_in": "r²SCAN", "starting_structure": "a calculated one from the Alexandria database"}, "ground_state": {"method": "r²SCAN", "program": "our DFT code", "energy_above_hull_meV_per_atom": 106, "magnetic_order": "none"}, "notes_on_the_results": {"notes": ["The remaining notes are on the crystal's structure and ground state.", "Another structure of this formula, one built by analogy with a form of CePdAl₄, in space group Cmcm, lies 67 meV per atom below the crystal."]}, "run_times": {"this_property": ["Our DFT code, r²SCAN single point with Bader charges (12 atoms, 400 k-points): 15 s on 16 vCPUs (Intel Xeon)."]}}